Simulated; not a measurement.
{"material": "amorphous As₂Se₃", "defect": "holes trapped by the film itself, singly and as a closed-shell pair", "method": "These results are calculated by density functional theory, in the hybrid HSE06 unless a key names another functional. The film is modelled by 6 periodic cells, with no surface, which were chosen from 10 for a low energy and a wide gap. First a learned NEP potential quenched them from the melt at about 0.5 K/ps under 0.3 GPa, and the learned PET-MAD-S 1.6 annealed those. r²SCAN then aged each by keeping whichever of over 100 local disturbances lowered it, and r²SCAN+rVV10 relaxed it to zero stress. Plain r²SCAN then relaxed its atoms once more. Each site is one cell, with the deepest trap that was found in it at each charge. A pair can lie elsewhere than a single carrier, or switch several bonds, so U needn't be one trap's. A plane-wave PAW code relaxed each charge at fixed volume and spin, first in r²SCAN (500 eV) from distorted starts and from the neighbouring charges' structures, and then in HSE06 (450 eV) from the best of those, at Γ. Spin–orbit coupling and zero-point motion are left out. Charged cells have Kumagai and Oba's correction, and vertical levels that of Gake et al., both in our own code, with the film's dielectric constants from perturbation theory in r²SCAN, at Γ in one to three of its cells.", "known_error": "The cell's size and the search weren't tested for this film. In oxides and nitrides each moved a site's level in HSE06 by about 0.2 eV, which is as large as many of these depths. A pair of carriers is seldom located here, and counts as trapped even where it isn't located.", "check_against_measurements": "Only one quantity was checked in a chalcogenide glass. In As₂Se₃, HSE06's U of a trapped electron or hole averaged −0.39 eV, with a standard deviation of 0.31 over 12 values, against −0.72 for native defects from photoconductivity. That has the right sign, but misses our bar of 0.3 eV, and the measured defects needn't be these.", "definitions": "A level is the Fermi level at which two relaxed charges are equal in energy, whatever barrier lies between them. A vertical level keeps the atoms of its first charge, and has no attraction between electron and hole. Each method's edges are its own highest filled and lowest empty levels of the same cell with nothing added. They can be tail states, and they and the film's own traps can lie on the miscoordinated atoms that a fast quench leaves. U is the level at which a charge gains an electron less that at which it loses one. A carrier counts as spread if under about half of it lies in a sphere of 15 atoms' volume. So small a cell can't hold a shallow, hydrogen-like state. A state with no unpaired electron is spin-restricted. Each method has its own state of each charge, which is the lowest that it found, except that one with a spread carrier has to be 0.7 eV lower to count. Charges that weren't tried can be lower, as the film itself can trap further carriers. A bond is any contact within 0.45 Å of the covalent radii's sum that no third atom bridges at over 80°. An atom's spin or share is that in its Voronoi cell.", "charges_tried": ["+2", "+1", "0"], "site": "4 of 6", "the_host_cells_atoms_by_number_of_bonds_in_r2scan": {"As": {"3": 42}, "Se": {"2": 63}}, "structure_before_relaxing_made_from_the_r2scan_host": {"lattice_angstrom": [[14.523, -0.383, 0.468], [-0.377, 14.566, 0.426], [0.494, 0.454, 14.569]], "positions_angstrom": {"As1": [9.5, 12.1, 14.1], "As2": [1.25, 13.53, 6.99], "As3": [7.92, 10.9, 10.19], "As4": [7.17, 12.88, 11.64], "As5": [1.97, 10.87, 15.03], "As6": [16.11, 10.81, 8.19], "As7": [8.76, 7.81, 7.83], "As8": [5.69, 7.3, 8.58], "As9": [2.55, 6.51, 8.28], "As10": [3.89, 0.79, 11.62], "As11": [4.8, 12.63, 6.09], "As12": [3.15, 3.03, 8.4], "As13": [12.9, 4.98, 2.35], "As14": [5.05, 4.02, 14.63], "As15": [7.22, 1.13, 1.23], "As16": [1.72, 9.33, 10.99], "As17": [9.2, 3.72, 2.46], "As18": [12.14, 13.93, 6.11], "As19": [12.5, 4.32, 11.86], "As20": [10.41, 1.97, 9.47], "As21": [8.32, 8.66, 12.69], "As22": [2.63, -0.21, 0.33], "As23": [12.7, 8.65, 2.32], "As24": [13.67, 5.54, 7.96], "As25": [7.0, 6.52, 4.75], "As26": [11.51, 11.55, 6.49], "As27": [7.94, 12.5, 7.36], "As28": [11.38, 7.19, 5.33], "As29": [12.01, 11.71, 13.94], "As30": [12.7, 10.28, 9.7], "As31": [4.21, 5.56, 2.72], "As32": [1.08, 3.9, 5.47], "As33": [1.07, 7.51, 13.78], "As34": [6.53, 6.15, 12.15], "As35": [1.01, 2.5, 11.3], "As36": [6.4, 1.69, 10.23], "As37": [12.01, 2.59, 14.98], "As38": [5.85, 8.67, 2.05], "As39": [6.46, 12.11, 1.55], "As40": [1.32, 11.14, 4.08], "As41": [2.11, 2.53, 2.68], "As42": [12.62, 11.9, 2.81], "Se43": [8.4, 3.08, 10.24], "Se44": [2.72, 10.23, 5.86], "Se45": [6.73, 14.11, 6.05], "Se46": [2.92, 11.16, 2.29], "Se47": [2.98, 2.46, 6.06], "Se48": [14.21, 11.75, 10.94], "Se49": [9.21, 13.83, 12.46], "Se50": [10.84, 10.22, 2.55], "Se51": [10.06, 3.96, 14.65], "Se52": [13.75, 4.27, 14.83], "Se53": [8.81, 6.61, 11.52], "Se54": [3.5, 13.75, 7.81], "Se55": [12.48, 13.02, 0.67], "Se56": [8.73, 12.93, 1.56], "Se57": [0.33, 4.76, 10.74], "Se58": [1.67, 1.24, 9.3], "Se59": [5.51, 5.45, 10.1], "Se60": [5.46, 2.31, 8.11], "Se61": [14.51, 9.0, 13.23], "Se62": [1.3, 1.8, 0.55], "Se63": [1.45, 13.5, 4.61], "Se64": [1.12, 6.99, 6.45], "Se65": [3.95, 10.78, 13.62], "Se66": [11.21, 12.03, 8.81], "Se67": [1.5, 8.1, 1.17], "Se68": [8.7, 1.45, 3.11], "Se69": [8.78, 5.0, 5.31], "Se70": [11.32, 4.19, 9.72], "Se71": [13.38, 8.33, 4.6], "Se72": [9.28, 11.52, 5.61], "Se73": [8.06, 8.49, 5.66], "Se74": [3.08, 11.31, 11.55], "Se75": [3.28, 3.17, 11.71], "Se76": [12.19, 2.07, 12.58], "Se77": [5.44, 14.0, 2.66], "Se78": [4.14, 7.85, 3.54], "Se79": [1.88, 4.97, 2.49], "Se80": [12.46, 5.11, 5.95], "Se81": [5.99, 11.03, 7.46], "Se82": [5.18, 0.75, 13.69], "Se83": [11.68, 13.9, 3.72], "Se84": [8.33, 5.41, 7.58], "Se85": [11.16, 8.06, 7.57], "Se86": [-0.17, 3.59, 7.47], "Se87": [0.08, 2.31, 3.93], "Se88": [10.28, 0.24, 6.1], "Se89": [9.82, 10.1, 11.45], "Se90": [6.98, 14.27, 9.71], "Se91": [6.39, 9.42, 11.41], "Se92": [6.76, 3.91, 12.94], "Se93": [6.46, 10.57, 3.43], "Se94": [11.45, 3.28, 3.27], "Se95": [12.41, 12.95, 11.88], "Se96": [1.63, 14.34, 13.24], "Se97": [5.08, 6.45, 14.94], "Se98": [10.52, 2.34, 7.07], "Se99": [3.64, 8.63, 8.88], "Se100": [4.5, 5.99, 6.94], "Se101": [2.85, 7.58, 12.12], "Se102": [5.89, 2.98, 2.04], "Se103": [7.64, 7.11, 2.5], "Se104": [-0.52, 10.05, 7.35], "Se105": [11.31, 6.73, 1.76]}}, "gap_in_hse06_ev": 1.87, "gap_in_r2scan_ev": 1.35, "levels": [{"charges": "+2/+1", "above_valence_edge_in_hse06_ev": -0.11, "below_conduction_edge_in_hse06_ev": 1.97, "notes_on_hse06": ["Here it lies below the valence edge, so charge +2 is at best metastable."]}, {"charges": "+1/0", "above_valence_edge_in_hse06_ev": 0.06, "below_conduction_edge_in_hse06_ev": 1.81, "above_valence_edge_in_r2scan_ev": -0.05}, {"charges": "+2/0", "above_valence_edge_in_hse06_ev": -0.02, "below_conduction_edge_in_hse06_ev": 1.89, "notes_on_hse06": ["Here it lies below the valence edge, so charge +2 is at best metastable."]}], "vertical_levels": [{"from_charge": "+2", "to_charge": "+1", "above_valence_edge_in_hse06_ev": 0.53, "below_conduction_edge_in_hse06_ev": 1.33}, {"from_charge": "+1", "to_charge": "0", "above_valence_edge_in_hse06_ev": 0.26, "below_conduction_edge_in_hse06_ev": 1.6}], "u_by_charge_in_hse06_ev": {"+1": 0.17}, "states_in_hse06": [{"charge": "+2", "unpaired_electrons": 0, "carriers": "bound", "correction_included_in_hse06_ev": 0.47, "new_bonds_between_anions": ["Se72–Se73 at 2.39 Å"], "trapped_pairs": [{"what": "a pair of holes", "mainly_on": [{"atom": "As25", "share": 0.24, "bonds": "Se at 2.31, Se at 2.34, Se at 2.73 Å"}, {"atom": "Se72", "share": 0.15, "bonds": "Se at 2.39, As at 2.48, As at 2.66 Å"}, {"atom": "Se73", "share": 0.11, "bonds": "Se at 2.39, As at 2.44, As at 2.73 Å"}]}], "unpaired_electrons_tried_in_either_method": [0], "starts": {"HSE06": 7, "r²SCAN": 29}, "largest_force_ev_per_angstrom": 0.029, "relaxed_positions_of_atoms_that_moved_over_0.15_angstrom": {"As1": [9.42, 12.02, 13.98], "As2": [1.18, 13.71, 6.5], "As4": [7.09, 12.98, 11.49], "As6": [16.13, 11.2, 8.12], "As7": [9.01, 8.07, 8.12], "As8": [5.62, 7.56, 8.74], "As11": [4.79, 12.46, 5.53], "As12": [3.24, 3.18, 8.33], "As16": [1.62, 9.5, 11.1], "As18": [11.9, 13.62, 6.04], "As22": [2.75, -0.31, 0.33], "As25": [7.07, 6.94, 4.68], "As26": [11.43, 11.25, 6.62], "As27": [7.53, 12.57, 7.48], "As31": [4.27, 5.35, 2.71], "As32": [0.98, 4.04, 5.34], "As33": [0.96, 7.66, 13.86], "As35": [1.04, 2.33, 11.02], "As36": [6.43, 1.81, 10.04], "As40": [1.27, 10.79, 3.95], "As41": [2.21, 2.32, 2.79], "As42": [12.45, 11.84, 2.71], "Se43": [8.37, 3.26, 9.98], "Se44": [2.65, 10.38, 5.88], "Se45": [6.76, 13.92, 5.7], "Se46": [3.05, 11.07, 2.38], "Se47": [3.2, 3.19, 5.91], "Se48": [14.16, 11.91, 10.97], "Se50": [10.78, 10.1, 2.41], "Se54": [3.49, 14.27, 6.4], "Se55": [12.25, 13.04, 0.63], "Se56": [8.69, 12.8, 1.46], "Se57": [0.38, 4.62, 10.68], "Se58": [1.83, 1.28, 8.97], "Se59": [5.46, 5.62, 10.13], "Se60": [5.47, 2.34, 7.93], "Se61": [14.53, 9.26, 13.41], "Se62": [1.37, 1.63, 0.67], "Se63": [0.45, 13.02, 4.36], "Se69": [8.6, 5.31, 5.37], "Se72": [9.09, 11.22, 5.79], "Se73": [8.16, 9.04, 6.06], "Se75": [3.24, 3.01, 11.67], "Se78": [4.23, 7.64, 3.58], "Se79": [1.97, 4.74, 2.42], "Se81": [5.58, 11.25, 7.51], "Se83": [11.27, 13.63, 3.72], "Se84": [8.25, 5.81, 7.63], "Se85": [11.36, 8.05, 7.74], "Se87": [0.2, 2.13, 4.07], "Se88": [10.17, 0.1, 6.21], "Se89": [9.78, 10.16, 11.32], "Se90": [7.29, 14.48, 9.62], "Se91": [6.42, 9.49, 11.64], "Se93": [6.54, 10.43, 3.31], "Se98": [10.67, 2.19, 7.1], "Se99": [3.46, 8.68, 8.94], "Se100": [4.64, 6.22, 7.0], "Se101": [2.64, 7.63, 12.12], "Se102": [5.94, 2.87, 1.92], "Se104": [-0.43, 10.37, 7.34], "Se105": [11.23, 6.66, 1.88]}}, {"charge": "+1", "unpaired_electrons": 1, "carriers": "bound", "lowest_of_the_charges_tried_at_fermi_levels": "below 0.06 eV", "correction_included_in_hse06_ev": 0.11, "atoms_with_most_spin": [{"atom": "Se72", "spin": 0.26, "bonds": "As at 2.38, As at 2.46 Å"}, {"atom": "Se45", "spin": 0.11, "bonds": "As at 2.38, As at 2.44 Å"}], "unpaired_electrons_tried_in_either_method": [1], "starts": {"HSE06": 7, "r²SCAN": 8}, "largest_force_ev_per_angstrom": 0.018, "relaxed_positions_of_atoms_that_moved_over_0.15_angstrom": {"As2": [1.25, 13.68, 6.6], "As4": [7.1, 12.93, 11.51], "As6": [16.1, 11.1, 8.11], "As8": [5.64, 7.46, 8.68], "As10": [3.88, 0.65, 11.69], "As11": [4.84, 12.41, 5.58], "As16": [1.64, 9.49, 11.04], "As18": [12.01, 13.77, 6.05], "As22": [2.77, -0.27, 0.43], "As26": [11.35, 11.41, 6.55], "As27": [7.69, 12.45, 7.4], "As32": [0.98, 4.03, 5.44], "As33": [0.94, 7.61, 13.77], "As35": [1.01, 2.3, 11.13], "As40": [1.23, 10.86, 3.96], "As41": [2.2, 2.4, 2.85], "Se45": [6.79, 13.89, 5.74], "Se47": [3.13, 3.01, 6.01], "Se54": [3.57, 14.18, 6.6], "Se55": [12.27, 13.12, 0.62], "Se57": [0.35, 4.59, 10.76], "Se58": [1.77, 1.25, 9.07], "Se61": [14.48, 9.19, 13.29], "Se62": [1.4, 1.68, 0.73], "Se63": [0.57, 13.14, 4.4], "Se72": [9.13, 11.41, 5.7], "Se75": [3.22, 2.99, 11.74], "Se79": [1.96, 4.82, 2.54], "Se81": [5.73, 11.09, 7.42], "Se83": [11.42, 13.79, 3.72], "Se84": [8.33, 5.55, 7.68], "Se87": [0.16, 2.2, 4.08], "Se88": [10.22, 0.13, 6.21], "Se90": [7.17, 14.4, 9.63], "Se91": [6.41, 9.46, 11.57], "Se93": [6.56, 10.46, 3.31], "Se94": [11.41, 3.49, 3.32], "Se96": [1.67, 14.27, 13.41], "Se100": [4.54, 6.12, 7.02], "Se101": [2.66, 7.62, 12.07], "Se104": [-0.5, 10.38, 7.22], "Se105": [11.38, 6.82, 1.57]}}, {"charge": "0", "unpaired_electrons": 0, "lowest_of_the_charges_tried_at_fermi_levels": "above 0.06 eV", "unpaired_electrons_tried_in_either_method": [0], "starts": {"HSE06": 2, "r²SCAN": 3}, "largest_force_ev_per_angstrom": 0.031, "relaxed_positions_of_atoms_that_moved_over_0.15_angstrom": {"As2": [1.2, 13.59, 6.79], "As6": [16.11, 10.96, 8.16], "As8": [5.66, 7.44, 8.67], "As11": [4.85, 12.54, 5.76], "As16": [1.66, 9.47, 11.04], "As22": [2.8, -0.24, 0.43], "As35": [1.02, 2.35, 11.19], "As40": [1.21, 10.93, 4.0], "As41": [2.23, 2.44, 2.85], "Se47": [3.12, 2.93, 6.05], "Se51": [10.09, 4.12, 14.68], "Se54": [3.51, 14.08, 7.04], "Se55": [12.3, 13.11, 0.64], "Se58": [1.78, 1.26, 9.16], "Se62": [1.42, 1.71, 0.73], "Se63": [0.71, 13.24, 4.5], "Se71": [13.37, 8.16, 4.57], "Se79": [1.96, 4.85, 2.57], "Se83": [11.51, 13.85, 3.72], "Se87": [0.19, 2.21, 4.08], "Se89": [9.78, 10.16, 11.32], "Se90": [7.09, 14.38, 9.65], "Se94": [11.44, 3.52, 3.32], "Se96": [1.7, 14.3, 13.41], "Se104": [-0.49, 10.22, 7.28], "Se105": [11.41, 6.85, 1.53]}}], "converged_relaxations_on_16_vcpus": {"HSE06": {"count": 16, "median_seconds": 384, "longest_seconds": 1186}, "r²SCAN": {"count": 40, "median_seconds": 77, "longest_seconds": 206}}}